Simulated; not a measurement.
{"film": "Rh", "face": "Rh(211)", "precursor": "[RhCl(PF3)2]2", "co_reactants": ["O2"], "about": "A calculated cycle of thermal atomic layer deposition (ALD), in growth on one face of the film itself, so it says nothing of nucleation on another material. Its values are calculated, and use a measurement only where they say so. The precursor and the process may never have been tried, and volatility wasn't calculated. * marks an adsorbed species, (g) a gas and (s) a solid. Formulas show which atoms are joined, and no multiple bonds.", "caveat": "In rev-vdW-DF2's tests of this slab with Cl, CO and an adatom, a finer k-mesh than the energies' moved an energy of adsorption by up to 0.02 eV (1.3%), a wider cell (where the site was the same) by 0.006 eV (0.4%), and more held layers by 0.03 eV (1.7%), where the percentages are of those energies' mean size. The clean slab has no moment in rev-vdW-DF2, but r²SCAN+rVV10 has a magnetic state that is 2 meV an atom lower, which isn't used.", "series": ["Thermal ALD on Rh(211) with O2, in which the metal's precursor changes", "Thermal ALD on Rh(211) from [RhCl(PF3)2]2, in which the co-reactant changes", "Thermal ALD from [RhCl(PF3)2]2 and O2, in which the film or its face changes"], "conditions": "[RhCl(PF3)2]2 at 10 Pa for 2 s, then O2 at 100 Pa for 10 s, each followed by 5 s in vacuum. Single RhCl(PF3)2 units are in equilibrium with larger molecules, which are taken to land as such units with no barrier.", "method": {"slab": "The slab was cut from the crystal at rev-vdW-DF2's lattice (a = 3.811 Å), and is 8.4 Å thick, with its lowest 50% of atoms held. It has (111) terraces three atoms wide, between (100) steps.", "dft": "Plane-wave PAW DFT in our DFT code. Each adsorbed fragment and each step was calculated alone on a slab about 11 to 14 Å wide. Learned potentials proposed poses and paths, and rev-vdW-DF2 gave the structures and the adsorbates' harmonic vibrations. r²SCAN+rVV10, optB88-vdW and RPBE are single points on those. optB88-vdW is close kin to rev-vdW-DF2, so their agreement shows little. RPBE has no dispersion, and can leave a molecule unbound on those structures, which acts as a false barrier to its landing, so its kinetics means little for bulky precursors.", "network": "The steps were listed by rule: the loss of each ligand, the scissions of small fragments, chosen transfers of H and of ligands, and the ways to volatile products. A step outside that list may be faster. A metal complex or silane that any of our cycles doses is taken only in the pose in which it lands, even where a step makes it on the face. Some have a form that is lower by 0.2 to about 2 eV, so such a step can be far too slow.", "rates": "Harmonic transition-state theory, on the adsorbates' own modes less a saddle's lowest, with those under 50 cm⁻¹ raised to that, and ideal gases with their full entropy. There's no tunnelling, and equivalent paths count once. Diffusion and a molecule's landing in its adsorbed state are assumed to have no barrier. An atom joins or leaves a solid, with no barrier, as a bare adatom. On a flat face a lone one usually lies well above the solid, so the last ligand may leave more easily at a real step or island. A metal atom can also do so with one of the face's O, as at a kink, and in a further run with one halogen. Either can give etching, which may or may not be real. Where DFT's layers of a compound film's own elements, or of Al or Zn, gather into islands, atoms also pass straight between those and the solids, which can speed etching as well as growth, though a step's values are a lone adatom's. Other atoms first have to leave theirs.", "simulation": "Our own mean-field rate equations, with 15 sites a nm² and nothing fitted to measurements, ran from the clean face for up to 100 cycles. Residues can go on building up for thousands, so even a growth that isn't marked as still changing may later fall, or stop. By-products never return, one with a metal, Si or B but no C or H leaves no faster than its vapour pressure in that functional allows (where it isn't also a reactant, and the calculated solids and 100 Pa of O2 can make it up; RPBE's is often many powers of ten above the others', and can give false etching), and the face keeps its structure. In a cycle, residues stay on top and block the face, and a solid that their chemical potentials favour is only noted. The precursor was also run by itself, on the steps that all its cycles on this face share, and once more with its metal's carbides, nitrides, oxides and phosphides free to grow and one atomic layer of the film within reach. Any carbon of its own can also become graphite, with no barrier, in a third such run, and in no other. In those three its own O, and its N except on a nitride, are crowded as its other fragments are. No other solid has a surface of its own, so the model can miss the growth of an oxide that ends a real window. The cycles ended sooner only where they repeated exactly, or were very slow to integrate. Any others are marked as still changing if their deposit varied by over 5% plus 0.005 atoms a nm² in the last 30, unless they swing. A swing's mean can depend on the time steps. Bare foreign adatoms that are under 1e-20 a site name no solid, unless the face also holds islands of them, or bare carbon chains. A gas whose solids weren't calculated is assumed to have another halide's vapour pressure: RhCl3 takes RhI3's. In rev-vdW-DF2 at 300 °C, 37 pairs of one metal's like chlorides, bromides and iodides, of which at least one was under 100 Pa, differed by a mean 0.8 powers of ten (6% of the free energy of vaporisation), and Mo's and Rh's fluorides by up to 4.", "crowding": "A fragment's binding weakens as in DFT's layers of it, or of one with the same two or more atoms other than H, and steeply beyond the densest, which a small cell can make too sharp for a large ligand. Any other, and NH3, is raised by the layer's spreading pressure times its van der Waals footprint, and if it's volatile by at most its binding. Any attraction in DFT's layers is left out, unless single atoms gather into islands. A gas with a calculated vapour pressure counts as volatile above 1e-4 Pa, a sharp switch that can itself start or stop the growth. Only this cycle's own layers lend their curves, so another cycle on this face may crowd the same fragment differently. A molecule that may lie on top of the layer takes almost no room, so one that evaporates slowly can pile up past a layer. A metal complex's saddle is raised as its reactants are, and any other by the mean of its two sides. There are no hydrogen bonds between unlike species, so NH3 and H2O are hindered too much. In 5678 of our rev-vdW-DF2 calculations of a fragment or a saddle in a layer of another, made after this rule was chosen, the mean rise was 0.52 eV, and 0.80 eV by this rule, whose mean error was 0.50 eV (77% of the rises' mean size). 40% of those layers were of O, CO, Cl or F, and 75% on pure metals. A full layer can jam, since a step's products need their whole size in it, which can give a false lack of growth. Growth can be very sensitive to those sizes: making one residue 7% smaller cut one cycle's a hundredfold, and giving fragments that differ only in H their own sizes, in place of one, moved some onsets by over 200 K, in several functionals alike. The model also assumes that H crowds only H, that bare metal atoms crowd only each other, that a co-reactant's own O, N, halogen, Si, B, Al or Zn species crowd only each other (but for O beside a halide or oxide precursor), and that all the rest crowd each other. In DFT's layers those groups do crowd each other. The assumption stands in for a real layer's defects and for reactions on top of it, so the groups' amounts can add up to more than a real face holds. One further run has a single group."}, "checks_against_measurements": ["This model missed our pass mark against published processes (70% of each outcome right, and temperatures within 50 K, better than guessing their median and 75% in order). So did an earlier version, whose cases guided its changes. It ran at its own doses, on flat faces, and is fitted to no case, but wasn't built blind to any. Growth counted, self-limited or not, at any temperature that the paper tried, unless one foreign solid stayed favoured. The figures are rev-vdW-DF2's. Its new cases are too few for a pass. Of 6 processes that grew the metal, it grew it in 3, but all of those are just old cases with one more dose. In 6 that grew an oxide or a nitride, it grew no metal, but nothing else either. For 7 precursors, its temperatures of decomposition were a mean 219 K from the published ones (42% of the absolute temperature; +162 K with its sign), or 120 K (23%; +40 K) if their carbon can become graphite, against 85 K for guessing their median. Many of the published ones are only upper bounds, and one is disputed. On the old cases, which are no test of the changes, it grew the metal in 19 of the 24 that did (RPBE in 4, and rev-vdW-DF2 in 2 if every adsorbate crowds every other), and wrongly in 3 of the 11 that didn't. It was off by 78 K (16%; +58 K) in 18 lowest reported temperatures of growth, against 47 K for guessing, and by 267 K (50%; +255 K) in 8 of decomposition, or 126 K (24%; +37 K) with graphite, against 86 K. Temperatures outside 50 to 650 °C count as those ends, and without graphite 9 of the 15 precursors didn't decompose below 650 °C. Most of the processes that grew the metal burn the ligands of Ru, Rh or Ir, and none confirms the model's growth from a chloride, or of a silicide or an aluminide.", "Against the tabulated enthalpies of 26 whole reactions of 12 precursors (halides, carbonyls and RuO₄), for each molecule of precursor, the mean absolute error was 1.57 eV (47% of the mean size) in rev-vdW-DF2, 1.59 (47%) in r²SCAN+rVV10, 1.94 (57%) in optB88-vdW and 1.76 (52%) in RPBE. Every one was too far uphill in every method, so the methods' spread doesn't show this error. VASP repeated three of them in all but RPBE, and was a further 0.05 to 0.36 eV uphill (2% to 13% of the error). In rev-vdW-DF2, 93 differences between them of over 0.3 eV (5.1 on average) were 15% off, and 95% had the right sign. So rev-vdW-DF2 missed our pass mark (0.5 eV and 15%). For 3 that burn two precursors' ligands, the mean absolute error was 5.53 eV (8.9% of the mean size) in rev-vdW-DF2, 4.46 (7.1%) in r²SCAN+rVV10, 5.67 (9.1%) in optB88-vdW and 4.88 (7.8%) in RPBE. So rev-vdW-DF2 missed our pass mark (the same).", "Against 15 barriers of small molecules on Ru, Rh, Ir and NiAl, derived from measurements (three are those of functionals that match molecular beams, one of them RPBE), the mean absolute error was 0.41 eV (46% of the mean size) in rev-vdW-DF2, 0.50 (55%) in r²SCAN+rVV10, 0.35 (39%) in optB88-vdW and 0.16 (18%) in RPBE. On average rev-vdW-DF2 put the 7 from the gas 0.56 eV (77%) too low, the 5 splittings on the surface 0.29 eV (31%) too low and the 3 recombinations 0.28 eV (22%) too high. In rev-vdW-DF2, 29 differences between them of over 0.2 eV (0.87 on average) were 58% off, and 86% had the right sign. So rev-vdW-DF2 missed our pass mark (0.2 eV and 25%, with differences under 50% off and 85% right in sign). RPBE met it. Trends between faces are barely tested. No measured case had a halogen, a precursor or a large ligand, or was on Mo or a silicide.", "Against 9 binding energies of H, O and small molecules on Ru, Rh and Ir, derived from measurements, the mean absolute error was 0.33 eV (29% of the mean size) in rev-vdW-DF2, 0.49 (43%) in r²SCAN+rVV10, 0.33 (29%) in optB88-vdW and 0.29 (25%) in RPBE. In rev-vdW-DF2, all of them were too strong. RPBE's error is mostly that of NH₃ and two alkanes, which it binds too weakly or not at all. In rev-vdW-DF2, 7 differences between them of over 0.2 eV (0.61 on average) were 25% off, and 100% had the right sign. So rev-vdW-DF2 missed our pass mark (0.2 eV and 25%, with differences under 50% off and 85% right in sign). Trends between faces are barely tested. No measured case had a halogen, a precursor or a large ligand, or was on Mo or a compound."], "this_network": {"fragments": 24, "steps": {"with a saddle": 20, "with no saddle on their lowest proposed path": 2, "dropped, since a fragment of theirs falls apart by itself": 2}, "layers": 5}, "how_steps_are_given": "Each functional's list is the reaction energy and the barrier (electronic, in eV), and log10 of the rate constant per second at 200, 300 and 400 °C. All are for the bare face, and count from reactants that lie apart, so crowding changes them. A rate is the constant times each reactant's coverage, and a landing's is for one site at its dose's pressure. The bonds and the prefactor are rev-vdW-DF2's, and the prefactor goes with the electronic barrier at 300 °C. The lists of fastest steps rank only scissions, chosen transfers and desorption, and not additions or most other reverse steps, which may be faster.", "cycle": {"simulation": "rev-vdW-DF2's at 375 °C", "outcome": "unlimited growth, with solid RhO2 favoured", "its last cycle's balance for each Rh atom, to two figures, without traces but with side reactions, which an endless supply of gas can make huge": "RhCl(PF3)2(g) + 0.16 O2(g) → Rh(s) + 0.32 POF3(g) + 1.7 PF3(g) + 0.5 Cl2(g)", "doubt": "For its gases to leave at 375 °C, the model's crowding has to weaken their binding: Cl2's by at least 2.8 eV. On a real face they may stay, or react in another way.", "route": "One closed route along that cycle's net flows, for one unit of Rh. Others run beside it, so its net reaction needn't be the balance. On balance this route takes up no O2.", "net": {"reaction": "RhCl(PF3)2(g) → Rh(s) + 2 PF3(g) + 1/2 Cl2(g)", "electronic energy, and free energy at 200, 300 and 400 °C with each gas at 1 bar, in eV": {"rev-vdW-DF2": [0.74, -0.38, -0.58, -0.79], "r²SCAN+rVV10": [1.32, 0.2, -0.01, -0.21], "optB88-vdW": [0.77, -0.35, -0.56, -0.76], "RPBE": [0.99, -0.13, -0.34, -0.54]}, "agreement": "The functionals agree on the sign at 300 °C, where they differ by up to 0.57 eV, or 153% of its mean size.", "by_other_methods": {"about": "Enthalpy at 298 K, partly from measurement. The gases and the solid's free atoms are in each method, in Gaussians, with rev-vdW-DF2's vibrations. The atoms condense by their elements' measured enthalpies of sublimation (CRC Handbook, 2000), and a compound forms from its elements in rev-vdW-DF2. It has no spin–orbit coupling, whose lowering of a heavy atom would put deposition further downhill. No rate or simulation uses it. Against the tabulated enthalpies of 12 reductions of gaseous halides and oxides by H₂, the mean absolute error was 0.46 eV (20% of the mean size) in ωB97M-V, 0.55 (23%) in ωB97M(2) and 0.35 (15%) in CCSD(T). So ωB97M-V missed our pass mark (0.5 eV and 15%). On the 26 reactions by which the slabs' methods were checked, the mean absolute error was 0.72 eV (21% of the mean size) in ωB97M-V, 0.85 (25%) in ωB97M(2) and 0.32 (9.4%) in CCSD(T). On the 3 that burn ligands, the mean absolute error was 1.68 eV (2.7% of the mean size) in ωB97M-V, 1.68 (2.7%) in ωB97M(2) and 0.32 (2.1%) in CCSD(T) (on the 1 that gave a value). No scored case had Rh or Ir.", "enthalpy_at_25_°C_eV": {"CCSD(T)": 0.67, "ωB97M-V": 0.32, "ωB97M(2)": 0.79}}}, "doses": [{"dose": "[RhCl(PF3)2]2", "sum": "RhCl(PF3)2(g) → Rh(s) + 2 PF3(g) + 1/2 Cl2(g)", "steps": [{"step": "RhCl(PF3)2(g) → RhCl(PF3)2*", "rev-vdW-DF2": [-4.24, 0.0, -0.9, 1.1, 2.5], "r²SCAN+rVV10": [-4.8, 0.0, -2.0, 0.2, 1.8], "optB88-vdW": [-4.23, 0.0, -1.2, 0.9, 2.3], "RPBE": [-2.22, 0.0, 2.7, 3.6, 3.6]}, {"step": "RhCl(PF3)2* → RhCl(PF3)* + PF3*", "note": "Its lowest proposed path had no saddle. Any further barrier is the height of a pose on that path over the lowest one.", "rev-vdW-DF2": [-0.53, 0.21, 10.6, 10.9, 11.2], "r²SCAN+rVV10": [-0.5, 0.14, 11.2, 11.5, 11.7], "optB88-vdW": [-0.56, 0.21, 10.5, 10.9, 11.2], "RPBE": [-0.9, 0.23, 10.4, 10.8, 11.1], "log10_prefactor": 12.8}, {"step": "RhCl(PF3)* → RhCl* + PF3*", "rev-vdW-DF2": [-0.22, 0.27, 9.4, 9.9, 10.2], "r²SCAN+rVV10": [-0.26, 0.17, 10.5, 10.8, 11.0], "optB88-vdW": [-0.18, 0.36, 8.5, 9.1, 9.6], "RPBE": [-0.29, 0.46, 7.4, 8.2, 8.8], "bonds_at_the_saddle": "Rh–P 2.86 Å", "log10_prefactor": 12.3}, {"step": "PF3* → PF3(g)", "times": "2", "rev-vdW-DF2": [1.85, 1.85, -2.3, 0.9, 3.1], "r²SCAN+rVV10": [2.27, 2.27, -6.8, -2.8, 0.0], "optB88-vdW": [1.85, 1.85, -2.3, 0.9, 3.1], "RPBE": [1.37, 1.37, 2.8, 5.2, 6.8], "log10_prefactor": 17.2}, {"step": "RhCl* → Rh* + Cl*", "rev-vdW-DF2": [-0.03, 0.23, 10.4, 10.8, 11.1], "r²SCAN+rVV10": [0.0, 0.24, 10.3, 10.7, 11.0], "optB88-vdW": [-0.06, 0.19, 10.8, 11.1, 11.4], "RPBE": [-0.1, 0.2, 10.7, 11.1, 11.3], "bonds_at_the_saddle": "Rh–Cl 2.63 Å", "log10_prefactor": 12.8}, {"step": "2 Cl* → Cl2(g)", "times": "1/2", "note": "No minimum was found for Cl2*, whose pieces stand for it.", "rev-vdW-DF2": [4.93, 4.93, -36.4, -27.4, -21.1], "r²SCAN+rVV10": [5.48, 5.48, -42.3, -32.2, -25.2], "optB88-vdW": [4.94, 4.94, -36.5, -27.5, -21.2], "RPBE": [4.22, 4.22, -28.8, -21.1, -15.8], "log10_prefactor": 15.9}, {"step": "Rh* → Rh(s)", "reaction_energy_eV": {"rev-vdW-DF2": -0.4, "r²SCAN+rVV10": -0.39, "optB88-vdW": -0.38, "RPBE": -0.34}}]}]}, "competing_reactions": {"fastest_steps_of_each_reactant_and_ligand": {"RhCl(PF3)2*": [{"step": "RhCl(PF3)2* → Rh(PF3)2* + Cl*", "rev-vdW-DF2": [-0.59, 0.08, 11.5, 11.6, 11.7], "r²SCAN+rVV10": [-0.58, 0.07, 11.5, 11.7, 11.8], "optB88-vdW": [-0.63, 0.07, 11.6, 11.7, 11.8], "RPBE": [-0.83, 0.03, 12.0, 12.0, 12.1], "bonds_at_the_saddle": "Rh–Cl 3.02 Å", "log10_prefactor": 12.3}, {"step": "RhCl(PF3)2* → RhCl(PF3)* + PF3*", "values": "as above"}, {"step": "RhCl(PF3)2* → RhCl(PF3)2(g)", "rev-vdW-DF2": [4.24, 4.24, -26.8, -19.1, -13.7], "r²SCAN+rVV10": [4.8, 4.8, -32.8, -24.1, -17.9], "optB88-vdW": [4.23, 4.23, -26.7, -19.0, -13.6], "RPBE": [2.22, 2.22, -5.3, -1.4, 1.4], "log10_prefactor": 18.2}], "O2*": [{"step": "O2* → 2 O*", "rev-vdW-DF2": [-2.45, 0.23, 10.8, 11.2, 11.5], "r²SCAN+rVV10": [-2.6, 0.33, 9.7, 10.3, 10.7], "optB88-vdW": [-2.46, 0.2, 11.1, 11.4, 11.7], "RPBE": [-2.34, 0.22, 10.9, 11.3, 11.6], "bonds_at_the_saddle": "O–O 1.72 Å", "log10_prefactor": 13.2}, {"step": "O2* → O2(g)", "rev-vdW-DF2": [2.22, 2.22, -6.6, -2.6, 0.2], "r²SCAN+rVV10": [2.15, 2.15, -5.9, -2.0, 0.7], "optB88-vdW": [2.24, 2.24, -6.9, -2.8, 0.0], "RPBE": [1.64, 1.64, -0.4, 2.5, 4.5], "log10_prefactor": 16.9}], "PF3*": [{"step": "PF3* → PF2* + F*", "rev-vdW-DF2": [-0.12, 0.64, 5.9, 7.0, 7.9], "r²SCAN+rVV10": [-0.17, 0.57, 6.6, 7.7, 8.4], "optB88-vdW": [-0.12, 0.68, 5.5, 6.7, 7.6], "RPBE": [-0.03, 1.04, 1.6, 3.5, 4.9], "bonds_at_the_saddle": "F–P 2.14 Å", "log10_prefactor": 12.7}, {"step": "PF3* → PF3(g)", "values": "as above"}]}, "the_precursor_alone": {"about": "One dose and purge of the precursor on the clean face at 400 °C, in rev-vdW-DF2's simulation.", "gases_given_off_less_taken_up_per_nm2": {"PF3(g)": 72, "RhCl(PF3)2(g)": -28, "Cl2(g)": 14, "[RhCl(PF3)2]2(g)": -3.8}, "left_on_each_nm2": {"Cl*": 2.2, "RhCl3*": 2.0}, "doubt": "For its gases to leave at 400 °C, the model's crowding has to weaken their binding: Cl2's by at least 2.7 eV. On a real face they may stay, or react in another way.", "one_of_its_routes": "RhCl(PF3)2(g) → Rh(s) + 2 PF3(g) + 1/2 Cl2(g)", "steps": [{"step": "RhCl(PF3)2(g) → RhCl(PF3)2*", "values": "as above"}, {"step": "RhCl(PF3)2* → RhCl(PF3)* + PF3*", "values": "as above"}, {"step": "RhCl(PF3)* → RhCl* + PF3*", "values": "as above"}, {"step": "PF3* → PF3(g)", "times": "2", "values": "as above"}, {"step": "RhCl* → Rh* + Cl*", "values": "as above"}, {"step": "2 Cl* → Cl2(g)", "times": "1/2", "values": "as above"}, {"step": "Rh* → Rh(s)", "values": "as above"}]}, "by_thermodynamics": {"about": "Each reactant's most favourable overall reaction by itself or with the film, whatever its rate, among the calculated solids and this network's gases, by rev-vdW-DF2's free energy at 300 °C.", "[RhCl(PF3)2]2": {"reaction": "[RhCl(PF3)2]2(g) → 2 Rh(s) + 4 PF3(g) + Cl2(g)", "electronic energy, and free energy at 200, 300 and 400 °C with each gas at 1 bar, in eV": {"rev-vdW-DF2": [3.83, 0.48, -0.14, -0.76], "r²SCAN+rVV10": [5.17, 1.83, 1.2, 0.59], "optB88-vdW": [3.93, 0.59, -0.03, -0.65], "RPBE": [3.63, 0.29, -0.34, -0.95]}, "agreement": "The functionals disagree on the sign at 300 °C, where they differ by up to 1.54 eV, or 360% of its mean size."}, "O2": {"reaction": "Rh(s) + O2(g) → RhO2(s)", "electronic energy, and free energy at 200, 300 and 400 °C with each gas at 1 bar, in eV": {"rev-vdW-DF2": [-2.83, -1.84, -1.65, -1.45], "r²SCAN+rVV10": [-3.03, -2.04, -1.85, -1.66], "optB88-vdW": [-3.05, -2.07, -1.87, -1.68], "RPBE": [-1.83, -0.85, -0.65, -0.46]}, "agreement": "The functionals agree on the sign at 300 °C, where they differ by up to 1.22 eV, or 81% of its mean size."}}, "decomposition_in_the_gas": {"method": "Single points in Gaussian bases in our DFT code, on PBE0-D3(BJ) structures, for the single steps that a search with the learned potential OrbMol-v2 found likeliest. Saddles have transition-state theory's rates, and bonds that break without one a ceiling, from rejoining at every collision. The rates are for 10 Pa of the vapour in 100 Pa of N2, and are forward ones alone, so less is lost where the products rejoin. Surfaces, chains and routes of several steps aren't counted, and can be far faster. Against 5 measured rates of silanes' and aluminium alkyls' eliminations at high pressure, the rates were off by a mean factor of 18.1 in ωB97M-V, 19.8 in PBE0-D3(BJ) and 86.0 in r²SCAN-D4. As free-energy barriers, in ωB97M-V, 8 differences between them of over 0.2 eV (0.68 on average) were 29% off, and 100% had the right sign. So ωB97M-V missed our pass mark (tenfold, with differences under 50% off and 85% right in sign). No transition metal's rate was checked, nor the slowing at low pressure. These rates aren't in the simulation.", "[RhCl(PF3)2]2": {"fastest_at_400_°C": "Rh2Cl2(PF3)4 → Rh2Cl2(PF3)3 + PF3", "log10 of a ceiling on the calculated channels' forward rate per second at 200, 300 and 400 °C": {"ωB97M-V": [-3.0, 1.0, 3.8], "PBE0-D3(BJ)": [-5.1, -0.7, 2.4], "r²SCAN-D4": [-7.0, -2.3, 1.1], "ωB97M(2)": [-5.8, -1.3, 1.9]}, "notes_on_the_results": {"doubts": ["The splitting of Rh2Cl2(PF3)4 isn't counted as decomposition. In ωB97M-V, under 0.1% of the formula units in 10 Pa are single RhCl(PF3)2 at 100 °C, and 0.626% at 400 °C. The total lacks their reactions with each other, and the oligomers' own channels, but for a neutral ligand's loss."]}}, "O2": {"fastest_at_400_°C": "O2 → 2 O", "log10 of a ceiling on the calculated channels' forward rate per second at 200, 300 and 400 °C": {"ωB97M-V": [-48.3, -38.7, -32.0], "PBE0-D3(BJ)": [-49.1, -39.4, -32.5], "r²SCAN-D4": [-51.4, -41.2, -34.1], "ωB97M(2)": [-47.9, -38.4, -31.7], "CCSD(T)": [-45.8, -36.6, -30.2]}}}}, "simulated_growth": {"about": "Simulated every 25 °C. Growth is the metal's atoms a nm² in the last cycle, and counts from 0.15. It's unlimited, as in chemical vapour deposition, if it's over 30 or if a dose of the precursor by itself still deposits over a quarter as much after 200 to 1,900 s of it, on the shared steps, which lack any traps or routes that this cycle's add. That deposit may then still be changing, by tenfold or more. What one reactant deposits otherwise is named at about that share, and etching is a net loss of the metal. Such rates assume an endless supply of gas. Self-limited growth needn't be saturated, since the cycle may clear the residues that stop a reactant by itself. A window is where growth is self-limited, the metal's share of the deposit is within 9 at.% of the film's, the precursor doesn't go on depositing with its residues, and no foreign solid is named. One is named only if it's favoured at the end of every dose (in unlimited growth, of the precursor's), among the elements and the incomplete set of compounds, nearly all binary, that were calculated. The face also has to hold over one atom a nm² of each of its foreign elements, even if only in whole ligands, so a solid may be favoured within a window too. Of several, the one that gains most for each of its atoms is named, though another may be more stable. All four functionals put every checked deposition from a halide, a carbonyl or RuO4 too far uphill, by about half of its enthalpy's mean size, so a lack of growth, or etching, may be false even where they agree.", "doubt": "In the model all sites are alike, and each fragment and top has the best place that was found, so on this face every site can act as the step's edge, and the terraces have no paths of their own. RhCl3 (which is assumed to be as volatile as RhI3) or RhO2 leaves as fast as its vapour pressure in the model allows at 550 to 625 °C in r²SCAN+rVV10; 525 to 550 °C in optB88-vdW; 350 to 425 °C in RPBE. That rate is an upper bound, and the pressure can be several powers of ten off, so any etching, onset or end of growth there is unsure. Up to 400 °C the film is etched as RhO2 in only some functionals (375 to 400 °C in RPBE), so that may be their error. At 375 °C that gas's vapour pressure is about 1e-17 Pa in rev-vdW-DF2, 1e-23 Pa in r²SCAN+rVV10, 1e-18 Pa in optB88-vdW and 1e-5 Pa in RPBE. In rev-vdW-DF2 at 75 and 325 to 650 °C the cycles leave over 1.5 units of adsorbed oxide on each nm². It's crowded by its footprint, a rough rule on which the growth can depend strongly. Near or below the simulated amounts of O*, DFT's layers rebuild the face or react, so their saturation is unsure, and a real face may go on reacting.", "rev-vdW-DF2": {"outcomes": {"50 to 350 °C": "no growth of Rh, with solid RhO2 favoured", "375 to 400 °C": "unlimited growth, with solid RhO2 favoured", "425 to 650 °C": "unlimited growth"}, "°C": [100, 150, 200, 250, 300, 350, 400], "Rh in a cycle": [0.011, 0, 0, 0, 0, 0.0066, 19], "Rh from the precursor alone": [0, 0, 0, 0.017, 0.25, 3.0, 28], "still_changing_in_the_last_cycle": "75 to 100 °C", "at_350_°C_where_the_cycles_give_no_growth": {"left_on_each_nm2": {"O*": 4.7, "RhO2*": 2.5}, "most_limiting_step": "2 O* → O2*, in the dose and purge of [RhCl(PF3)2]2. Its barrier on the bare face is 2.68 eV. Made ten times faster both ways, it raises the growth a few cycles later from 0.0066 to 2.2, the most of 10 tried that pile up no residue. Over the last 20 of 200 more cycles the mean growth is 2.2 with that haste, and 0.0066 without."}}, "r²SCAN+rVV10": {"outcomes": {"50 to 125 °C": "no growth of Rh", "150 to 175 °C": "no growth of Rh, with solid Rh2O3 favoured", "200 to 425 °C": "no growth of Rh, with solid RhO2 favoured", "450 °C": "unlimited growth, with solid Rh2O3 favoured", "475 to 650 °C": "unlimited growth"}, "°C": [100, 150, 200, 250, 300, 350, 400], "Rh in a cycle": [0.011, 0, 0, 0, 0, 0, 0], "Rh from the precursor alone": [0, 0, 0, 0, 0.0059, 0.085, 0.79], "still_changing_in_the_last_cycle": "200 °C", "at_400_°C_where_the_cycles_give_no_growth": {"left_on_each_nm2": {"O*": 19, "RhO2*": 0.32}, "most_limiting_step": "O2* → 2 O*, in the dose and purge of O2. Its barrier on the bare face is 0.33 eV. Made ten times faster both ways, it raises the growth a few cycles later from 1e-08 to 0.43, the most of 10 tried that pile up no residue. Over the last 20 of 200 more cycles the mean growth is 0.43 with that haste, and 1e-08 without."}}, "optB88-vdW": {"outcomes": {"50 to 350 °C": "no growth of Rh, with solid RhO2 favoured", "375 to 400 °C": "unlimited growth, with solid RhO2 favoured", "425 to 650 °C": "unlimited growth"}, "°C": [100, 150, 200, 250, 300, 350, 400], "Rh in a cycle": [0, 0, 0, 0, 0, 0, 18], "Rh from the precursor alone": [0, 0, 0, 0.014, 0.21, 2.6, 24], "still_changing_in_the_last_cycle": "75 °C", "at_350_°C_where_the_cycles_give_no_growth": {"left_on_each_nm2": {"O*": 7.0, "RhO2*": 1.9}, "most_limiting_step": "2 O* → O2*, in the dose and purge of [RhCl(PF3)2]2. Its barrier on the bare face is 2.66 eV. Made ten times faster both ways, it raises the growth a few cycles later from 1.2e-05 to 2.2, the most of 10 tried that pile up no residue. Over the last 20 of 200 more cycles the mean growth is 2.2 with that haste, and 1.2e-05 without."}}, "RPBE": {"outcomes": {"50 to 100 °C": "no growth of Rh", "125 °C": "self-limited growth", "150 to 300 °C": "no growth of Rh, with solid RhO2 favoured", "325 to 350 °C": "no growth of Rh", "375 to 425 °C": "etching", "450 to 650 °C": "unlimited growth"}, "°C": [100, 150, 200, 250, 300, 350, 400], "Rh in a cycle": [0.0052, 0, 0, 0, 0, -0.068, -0.17], "Rh from the precursor alone": [0, 0, 0.0059, 0.2, 1.9, 6.8, 21], "still_changing_in_the_last_cycle": "50 and 125 °C", "earlier_cycles_that_did_grow_where_the_last_doesn't,_if_ten_or_more": {"50 °C": 89, "75 °C": 26}, "at_100_°C_where_the_cycles_give_no_growth": {"left_on_each_nm2": {"RhO2*": 4.3}}}, "rev-vdW-DF2, if every adsorbate crowds every other": {"50 to 350 °C": "no growth of Rh, with solid RhO2 favoured", "375 to 400 °C": "unlimited growth, with solid RhO2 favoured", "425 to 650 °C": "unlimited growth"}, "rev-vdW-DF2, if a metal atom can join or leave the film with one halogen, as at a kink": {"50 to 350 °C": "no growth of Rh, with solid RhO2 favoured", "375 to 400 °C": "unlimited growth, with solid RhO2 favoured", "425 to 650 °C": "unlimited growth"}}, "one_simulated_cycle": {"about": "Cycle 3 of rev-vdW-DF2's simulation at 375 °C, on each nm². Only the largest amounts are given.", "doses": [{"dose": "[RhCl(PF3)2]2", "gases_given_off_less_taken_up": {"PF3(g)": 6.0, "RhCl(PF3)2(g)": -3.6, "POF3(g)": 1.1, "Cl2(g)": 1.1, "O2(g)": 0.23}, "left_after_its_purge": {"RhO2*": 3.0, "O*": 1.5, "Cl*": 0.76, "RhCl3*": 0.19}}, {"dose": "O2", "gases_given_off_less_taken_up": {"O2(g)": -0.8, "Cl2(g)": 0.66}, "left_after_its_purge": {"RhO2*": 3.5, "O*": 2.2}}]}, "simulated_window_up_to_400_°C": {"rev-vdW-DF2": "none", "r²SCAN+rVV10": "none", "optB88-vdW": "none", "RPBE": "125 °C", "agreement": "The functionals disagree on whether there is one.", "rev-vdW-DF2, if every adsorbate crowds every other": "none", "rev-vdW-DF2, if a metal atom can join or leave the film with one halogen, as at a kink": "none"}}